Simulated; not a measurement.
{"formula": "WRh4Ir2Pt2", "space_group": "C2/m", "property": "band gap", "method": {"name": "HSE06, without phonons or spin–orbit coupling", "program": "dft", "known_error": "In our tests HSE06 closed several narrow gaps, of up to 0.3 eV, and an optical one of 0.75 eV. A zero can also be false where the real crystal has a lower symmetry."}, "values": {"band_gap_eV": 0.0, "band_gap_with_spin_orbit_eV": null}, "structure": {"cell": {"a": 11.591, "b": 3.846, "c": 6.127, "beta": 108.63}, "sites": [["W", "2a", 0, 0, 0], ["Rh", "4i", 0.2207, 0, 0.3236], ["Rh", "4i", 0.445, 0, 0.6745], ["Ir", "4i", 0.3405, 0, 0.999], ["Pt", "4i", 0.1137, 0, 0.6753]], "relaxed_in": "r²SCAN", "starting_structure": "a calculated one from the Alexandria database"}, "ground_state": {"method": "r²SCAN", "program": "dft", "energy_above_hull_meV_per_atom": 15, "band_gap_eV": 0.0, "band_gap_with_spin_orbit_eV": 0.0, "magnetic_order": "none"}, "notes_on_the_results": {"notes": ["HSE06 with spin–orbit coupling wasn't run, since so plain a metal would have no gap with it either."]}, "run_times": {"this_property": ["HSE06 single point with band energies (9 atoms, 135 k-points, bands at 15 k-points): 43 s on 16 vCPUs (Intel Xeon)."]}}